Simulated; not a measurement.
{"series": "Cu adatoms on Cu(100), with a pseudomorphic cap beneath them", "what_changes": "the cap", "about": "These values are gathered from the members' own records, and the series may have further members that aren't given here. A pair of members is compared in the methods that have both. The methods disagree on it if two put it in opposite orders, each by more than any stated margin, and it's otherwise too close to tell if one is within that margin. Signs are counted likewise. A percentage is null where the mean size is within the margin. Agreement between methods doesn't show that they're right.", "quantities": [{"quantity": "barrier for hopping, in the easiest direction, in eV", "methods_and_checks": [{"for": ["none"], "about": "Plane-wave PAW in the DFT code. Sites and paths were searched on a learned potential that was corrected to each member's first method, and were converged in every semilocal one, while any hybrid's values are single points. A barrier for hopping is the highest saddle on the lowest route that was found from the adatom's lowest site to a copy of it, less that site's energy. On flat faces, mostly of metals, r²SCAN+rVV10's barriers have a median error of 26% against 87 measurements, which misses our mark of 20%."}, {"for": ["1 Co layer", "2 Co layers", "1 Ni layer", "2 Ni layers"], "about": "Plane-wave PAW in the DFT code. Sites and paths were searched on a learned potential that was corrected to each member's first method, and were converged in every semilocal one, while any hybrid's values are single points. A barrier for hopping is the highest saddle on the lowest route that was found from the adatom's lowest site to a copy of it, less that site's energy. On flat faces, mostly of metals, r²SCAN+rVV10's barriers have a median error of 26% against 87 measurements, which misses our mark of 20%. No strained, capped, alloyed or partly covered metal was among them."}], "members": [{"member": "none", "r²SCAN+rVV10": 0.624, "PBEsol": 0.63, "RPBE": 0.514}, {"member": "1 Co layer", "note": "Its own record lists a doubt.", "PBEsol": 0.608, "r²SCAN+rVV10": 0.616, "RPBE": 0.497}, {"member": "2 Co layers", "PBEsol": 0.504, "r²SCAN+rVV10": 0.514, "RPBE": 0.406}, {"member": "1 Ni layer", "PBEsol": 0.71, "r²SCAN+rVV10": 0.674, "RPBE": 0.582}, {"member": "2 Ni layers", "PBEsol": 0.647, "r²SCAN+rVV10": 0.625, "RPBE": 0.528}], "agreement": {"margin": 0.02, "all methods": {"on_each_member's_sign": {"agree": 5, "disagree": 0}, "on_each_pair's_order": {"agree": 7, "disagree": 0, "too_close_to_tell": 3}}, "PBEsol against r²SCAN+rVV10": {"on_each_member's_sign": {"agree": 5, "disagree": 0}, "on_each_pair's_order": {"agree": 7, "disagree": 0, "too_close_to_tell": 3}, "mean_difference": 0.0092, "mean_absolute_difference_as_percent_of_the_mean_size": 2.7, "mean_absolute_difference_in_changes_between_members_as_percent_of_their_mean_size": 37.1}, "RPBE against r²SCAN+rVV10": {"on_each_member's_sign": {"agree": 5, "disagree": 0}, "on_each_pair's_order": {"agree": 7, "disagree": 0, "too_close_to_tell": 3}, "mean_difference": -0.105, "mean_absolute_difference_as_percent_of_the_mean_size": 17.2, "mean_absolute_difference_in_changes_between_members_as_percent_of_their_mean_size": 20.4}}}, {"quantity": "barrier for exchange with a surface atom, in eV", "methods_and_checks": [{"for": ["none"], "about": "Plane-wave PAW in the DFT code. Sites and paths were searched on a learned potential that was corrected to each member's first method, and were converged in every semilocal one, while any hybrid's values are single points. In an exchange the adatom takes a surface atom's place, and that atom becomes the adatom. On flat faces, mostly of metals, r²SCAN+rVV10's barriers have a median error of 26% against 87 measurements, which misses our mark of 20%."}, {"for": ["1 Co layer", "2 Co layers", "1 Ni layer", "2 Ni layers", "1 Zn layer"], "about": "Plane-wave PAW in the DFT code. Sites and paths were searched on a learned potential that was corrected to each member's first method, and were converged in every semilocal one, while any hybrid's values are single points. In an exchange the adatom takes a surface atom's place, and that atom becomes the adatom. On flat faces, mostly of metals, r²SCAN+rVV10's barriers have a median error of 26% against 87 measurements, which misses our mark of 20%. No strained, capped, alloyed or partly covered metal was among them."}], "members": [{"member": "none", "r²SCAN+rVV10": 0.918, "PBEsol": 0.918, "RPBE": 0.77}, {"member": "1 Co layer", "note": "Its own record lists a doubt.", "PBEsol": 0.359, "r²SCAN+rVV10": 0.849, "RPBE": 0.336}, {"member": "2 Co layers", "PBEsol": 1.022, "r²SCAN+rVV10": 1.32, "RPBE": 0.978}, {"member": "1 Ni layer", "PBEsol": 0.491, "r²SCAN+rVV10": 0.762, "RPBE": 0.38}, {"member": "2 Ni layers", "PBEsol": 1.029, "r²SCAN+rVV10": 1.029, "RPBE": 0.913}, {"member": "1 Zn layer", "note": "Its own record lists a doubt. In r²SCAN+rVV10, PBEsol and RPBE its slab has a lower, reconstructed top layer, from which any adsorption energy counts.", "r²SCAN+rVV10": 0.567}], "agreement": {"margin": 0.02, "all methods": {"on_each_member's_sign": {"agree": 5, "disagree": 0}, "on_each_pair's_order": {"agree": 8, "disagree": 1, "too_close_to_tell": 1}}, "PBEsol against r²SCAN+rVV10": {"on_each_member's_sign": {"agree": 5, "disagree": 0}, "on_each_pair's_order": {"agree": 8, "disagree": 1, "too_close_to_tell": 1}, "mean_difference": -0.212, "mean_absolute_difference_as_percent_of_the_mean_size": 21.7, "mean_absolute_difference_in_changes_between_members_as_percent_of_their_mean_size": 98.6}, "RPBE against r²SCAN+rVV10": {"on_each_member's_sign": {"agree": 5, "disagree": 0}, "on_each_pair's_order": {"agree": 9, "disagree": 1}, "mean_difference": -0.3, "mean_absolute_difference_as_percent_of_the_mean_size": 30.8, "mean_absolute_difference_in_changes_between_members_as_percent_of_their_mean_size": 79.3}}}, {"quantity": "adsorption energy, in eV", "methods_and_checks": ["Plane-wave PAW in the DFT code. Sites and paths were searched on a learned potential that was corrected to each member's first method, and were converged in every semilocal one, while any hybrid's values are single points. An adsorption energy is from the clean slab and the free atom, and is negative where the atom binds. Against 26 measured adsorption energies of metal atoms, nearly all on metals, r²SCAN+rVV10's median error is 26% (0.53 eV; always guessing the measured median gives 15%), and it binds too strongly in 21. That misses our mark of 10%."], "members": [{"member": "none", "r²SCAN+rVV10": -3.412, "PBEsol": -3.362, "RPBE": -2.49}, {"member": "1 Co layer", "note": "Its own record lists a doubt.", "PBEsol": -3.852, "r²SCAN+rVV10": -3.657, "RPBE": -2.938}, {"member": "2 Co layers", "PBEsol": -3.593, "r²SCAN+rVV10": -3.431, "RPBE": -2.693}, {"member": "1 Ni layer", "PBEsol": -3.829, "r²SCAN+rVV10": -3.697, "RPBE": -2.909}, {"member": "2 Ni layers", "PBEsol": -3.728, "r²SCAN+rVV10": -3.762, "RPBE": -2.832}, {"member": "1 Zn layer", "note": "Its own record lists a doubt. In r²SCAN+rVV10, PBEsol and RPBE its slab has a lower, reconstructed top layer, from which any adsorption energy counts.", "r²SCAN+rVV10": -3.304, "PBEsol": -3.273, "RPBE": -2.432}, {"member": "2 Zn layers", "note": "Its own record lists a doubt, and the adatom is only metastable on the surface. A rearranged structure has an adsorption energy of -4.12 eV in r²SCAN+rVV10. In r²SCAN+rVV10, PBEsol and RPBE its slab has a lower, reconstructed top layer, from which any adsorption energy counts.", "r²SCAN+rVV10": -3.377, "PBEsol": -3.346, "RPBE": -2.504}, {"member": "1 Pd layer", "note": "Its own record lists a doubt. In r²SCAN+rVV10, PBEsol and RPBE its slab has a lower, reconstructed top layer, from which any adsorption energy counts.", "r²SCAN+rVV10": -3.367, "PBEsol": -3.398, "RPBE": -2.504}, {"member": "2 Pd layers", "note": "Its own record lists a doubt. In r²SCAN+rVV10, PBEsol and RPBE its slab has a lower, reconstructed top layer, from which any adsorption energy counts.", "r²SCAN+rVV10": -3.626, "PBEsol": -3.607, "RPBE": -2.709}], "agreement": {"margin": 0.02, "all methods": {"on_each_member's_sign": {"agree": 9, "disagree": 0}, "on_each_pair's_order": {"agree": 28, "disagree": 4, "too_close_to_tell": 4}}, "PBEsol against r²SCAN+rVV10": {"on_each_member's_sign": {"agree": 9, "disagree": 0}, "on_each_pair's_order": {"agree": 28, "disagree": 4, "too_close_to_tell": 4}, "mean_difference": -0.0394, "mean_absolute_difference_as_percent_of_the_mean_size": 2.2, "mean_absolute_difference_in_changes_between_members_as_percent_of_their_mean_size": 54.4}, "RPBE against r²SCAN+rVV10": {"on_each_member's_sign": {"agree": 9, "disagree": 0}, "on_each_pair's_order": {"agree": 28, "disagree": 3, "too_close_to_tell": 5}, "mean_difference": 0.847, "mean_absolute_difference_as_percent_of_the_mean_size": 24.1, "mean_absolute_difference_in_changes_between_members_as_percent_of_their_mean_size": 46.3}}}]}